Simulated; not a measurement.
{"material": "amorphous SiO₂/largely crystalline HfO₂ with an oxide layer of Ra, at 3.6×10¹⁴ cations/cm²", "family": "thinner and thicker dipole layers between amorphous silica and largely crystalline hafnia", "design": {"dopant": "Ra", "codopant": null, "share": 50, "cations": 4}, "added_cations_1e14_per_cm2": {"Ra": 3.63}, "method": "Learned potentials made this structure. NEP89 quenched the two films, and PET-MAD relaxed them, and then, with every mass set to 25 u, melted the middle of the stack at 5000 K, held it at 3200 K for 4.5 ps, cooled it to 1400 K in 9 ps and then to 100 K, and relaxed it. r²SCAN at 500 eV (PAW, Γ point, dipole correction) then relaxed it for up to 12 steps, towards 0.12 eV/Å. Atoms tagged 0 stayed where the potentials put them, and those tagged 2 moved as one body. The undoped stacks' and crystalline oxides' values were calculated beforehand in the DFT code, with the same PAW files. A threshold shift is the vacuum step of a blank, which is the same stack with a layer of HfO₂, less this stack's. The blank's layer has as many cations as this one. What HSE06 adds to the blank is taken from a blank with eight. No cell was tested for whether bonds still join the silica to the hafnia.", "check_against_measurements": "At this dose the method failed its check. With La, Al and Y, mean shifts from the blank were 0.165 V off, where predicting no shift gives 0.166, though the three came out in the measured order. From the stack with no layer, which wasn't the check's zero, they were 0.05 V off. The measured values were interpolated or scaled from other doses, and the other elements and quantities are unchecked at this one. No measured shift was compared for Ra.", "limits": "There is no silicon channel, gate metal or fixed charge, and the layer was put at the interface by hand. The potentials have no explicit long-range electrostatics. PET-MAD's energies favour large dipoles more than r²SCAN's do, so it probably exaggerates differences between layers. The slab's free faces can set its gap. The melt's height is fixed by an assumed volume for each oxide, which the added thickness mostly repeats.", "note": "This is one small glass. Its step scatters from glass to glass by 0.6 to 1.2 V, depending on the layer, so only the mean of many is a prediction. A state's shares are as the DFT code divides it among the atoms, and another division would give other shares.", "zero_of_the_shifts": "The blank only adds HfO₂ to HfO₂, which should shift nothing, yet its vacuum step lies 0.21 ± 0.05 V from that of the stack with no layer, for an unknown cause. So the zero of these shifts is unsure by about that much, and those from the blank were mostly more negative than the measured ones.", "threshold_shift_of_all_cells_V": {"mean": -0.875, "standard_error": 0.082, "cells": 128, "mean_from_the_stack_with_no_layer": -0.662}, "r2SCAN": {"vacuum_step_hafnia_less_silica_eV": -1.468, "slab_gap_eV": 3.204, "highest_filled_state_shares": {"O": 0.91, "Si": 0.03, "Hf": 0.0, "Ra": 0.06}, "lowest_empty_state_shares": {"O": 0.39, "Si": 0.0, "Hf": 0.6, "Ra": 0.01}, "threshold_shift_V": -0.523, "largest_force_left_eV_per_angstrom": 0.101, "dopants": {"Ra": {"effective_coordination_number": 6.14, "oxygen_bond_angstrom": 2.767, "share_of_its_oxygens_on_Si": 0.47, "share_of_its_oxygens_on_Hf": 0.74}}, "Si_O_Si_bridges": 44, "oxygens_on_one_Si": 8, "O_O_bonds": 0}, "structure_from_the_learned_potentials": {"cell_angstrom": [10.5, 10.5, 29.0], "elements": "O O O Si O O O Si Si Si O O O O Si O O O O O O O O O O Si Si O O O Si Si O Si O O Si O O O Si Si Si O Si O O Si O O O O O O O O Si O Si O O Si Si O Si O Si Si O Si O O O Hf O O Hf O O Hf O O O Hf O O Hf Hf Hf O O Hf Hf O O O Hf Hf O O O O O O O Hf O Hf Hf Hf O O O O O O O Hf O O Hf O O Hf O Hf O O O Hf Hf O Hf O O O O O O O O Hf Hf O O Ra O Ra Ra O Ra O", "tags": "10011101101011011000001010011010111000100000101001110010001011000011011122122111111212222111221121222212211112121222111122112111111121211222212111111111", "positions_angstrom": [[7.116, 4.898, 12.199], [8.244, 7.063, 5.469], [1.873, 1.411, 7.288], [1.965, 4.492, 11.136], [4.551, 5.732, 12.158], [2.141, 5.951, 10.433], [1.326, 9.439, 7.557], [6.994, 7.51, 10.409], [10.099, 2.83, 9.889], [7.905, 9.722, 8.765], [9.514, 0.621, 13.253], [9.821, 8.393, 6.747], [5.348, 7.495, 10.494], [2.611, 5.459, 17.333], [4.308, 3.884, 6.678], [1.356, 1.828, 12.862], [5.679, 3.625, 10.54], [9.495, 9.501, 9.094], [7.973, 9.884, 5.554], [5.726, 4.216, 5.954], [7.394, 2.097, 5.822], [3.8, 10.243, 7.783], [0.915, 9.962, 11.853], [7.485, 3.846, 7.871], [7.545, 6.224, 9.529], [7.238, 3.66, 6.258], [0.405, 1.994, 7.038], [0.904, 3.63, 10.324], [7.576, 7.44, 11.926], [1.698, 5.361, 8.024], [3.909, 9.303, 13.812], [2.68, 9.256, 8.405], [3.322, 3.714, 10.855], [2.423, 9.513, 11.493], [9.952, 1.613, 10.942], [7.784, 0.582, 7.884], [1.443, 4.853, 6.494], [3.001, 4.612, 5.983], [5.144, 3.549, 13.313], [8.394, 4.509, 5.479], [8.338, 4.94, 8.729], [3.43, 1.327, 7.678], [1.965, 6.646, 8.963], [0.536, 7.417, 9.02], [7.726, 6.199, 12.996], [4.382, 4.26, 8.281], [9.008, 4.024, 9.866], [0.031, 8.687, 8.15], [7.431, 8.528, 7.726], [2.545, 9.803, 9.922], [2.471, 3.182, 15.089], [9.187, 5.96, 13.547], [0.649, 3.451, 6.401], [0.347, 5.81, 5.69], [7.182, 9.142, 10.078], [4.195, 2.248, 6.59], [9.213, 5.822, 6.006], [9.158, 5.789, 7.632], [5.597, 4.365, 12.032], [9.852, 1.128, 6.158], [4.708, 10.068, 14.999], [1.409, 3.159, 13.8], [8.248, 0.815, 6.33], [3.086, 7.684, 8.345], [8.273, 8.459, 6.311], [10.147, 2.132, 8.433], [4.429, 7.308, 11.796], [4.335, 3.357, 9.655], [3.798, 1.894, 9.15], [0.176, 0.876, 12.194], [2.925, 7.957, 11.652], [4.894, 8.143, 13.162], [9.288, 1.06, 21.255], [5.364, 9.896, 21.956], [5.326, 2.538, 19.55], [4.09, 2.754, 23.153], [5.564, 6.217, 21.643], [3.599, 9.596, 18.727], [9.512, 7.966, 20.721], [0.988, 6.482, 17.962], [0.054, 3.045, 14.727], [7.852, 2.668, 18.694], [6.758, 6.402, 14.342], [2.984, 7.779, 22.9], [5.301, 4.202, 17.223], [1.196, 4.43, 21.46], [5.458, 2.683, 21.613], [7.918, 1.017, 22.791], [0.526, 6.426, 21.443], [9.732, 7.606, 17.535], [6.804, 7.81, 18.033], [10.31, 9.686, 17.583], [2.744, 4.432, 22.763], [3.545, 9.734, 23.348], [9.062, 3.913, 20.994], [2.081, 6.357, 19.687], [0.125, 2.628, 21.72], [3.911, 1.089, 18.81], [6.163, 8.165, 22.445], [7.012, 6.004, 23.14], [3.95, 4.337, 21.118], [6.478, 4.402, 21.236], [7.813, 1.997, 15.468], [8.878, 9.538, 22.753], [1.289, 8.374, 21.99], [9.493, 1.21, 15.123], [0.265, 4.386, 17.372], [7.108, 0.722, 19.117], [9.568, 3.845, 19.036], [8.139, 7.638, 22.315], [9.428, 9.839, 15.759], [9.286, 2.686, 23.273], [5.974, 9.561, 19.953], [1.613, 2.762, 23.325], [1.714, 6.188, 23.204], [1.268, 0.771, 21.785], [7.232, 6.902, 20.622], [8.408, 7.168, 19.002], [0.262, 1.269, 16.866], [1.528, 8.392, 17.216], [10.375, 9.867, 21.192], [4.017, 7.807, 21.242], [5.632, 0.693, 17.803], [6.368, 4.193, 18.779], [6.301, 0.074, 23.531], [3.32, 4.861, 19.14], [0.56, 9.94, 19.379], [2.954, 0.949, 16.988], [5.061, 5.941, 19.389], [5.032, 8.074, 18.935], [1.568, 2.761, 16.923], [10.164, 5.851, 19.5], [8.05, 4.33, 22.638], [7.987, 5.28, 18.307], [6.581, 0.955, 21.226], [4.464, 7.909, 16.983], [8.495, 10.022, 18.491], [6.811, 2.769, 23.121], [9.442, 6.063, 22.651], [3.967, 0.957, 21.277], [4.169, 6.045, 23.162], [3.18, 9.353, 16.605], [2.843, 1.153, 22.924], [2.737, 8.62, 14.701], [2.843, 2.946, 18.538], [7.108, 8.717, 15.471], [1.684, 4.424, 12.774], [4.154, 5.793, 15.077], [5.226, 2.098, 15.299], [0.373, 2.588, 19.618], [8.555, 4.654, 15.523], [3.413, 10.26, 12.579]]}, "structure_after_r2SCAN": {"cell_angstrom": [10.5, 10.5, 29.0], "elements": "O O O Si O O O Si Si Si O O O O Si O O O O O O O O O O Si Si O O O Si Si O Si O O Si O O O Si Si Si O Si O O Si O O O O O O O O Si O Si O O Si Si O Si O Si Si O Si O O O Hf O O Hf O O Hf O O O Hf O O Hf Hf Hf O O Hf Hf O O O Hf Hf O O O O O O O Hf O Hf Hf Hf O O O O O O O Hf O O Hf O O Hf O Hf O O O Hf Hf O Hf O O O O O O O O Hf Hf O O Ra O Ra Ra O Ra O", "tags": "10011101101011011000001010011010111000100000101001110010001011000011011122122111111212222111221121222212211112121222111122112111111121211222212111111111", "positions_angstrom": [[7.182, 4.825, 12.053], [8.244, 7.063, 5.469], [1.873, 1.411, 7.288], [1.989, 4.488, 11.132], [4.648, 5.744, 12.013], [2.131, 5.946, 10.426], [1.326, 9.439, 7.557], [6.969, 7.518, 10.345], [10.114, 2.817, 9.903], [7.905, 9.722, 8.765], [9.607, 0.638, 13.337], [9.821, 8.393, 6.747], [5.322, 7.538, 10.342], [2.995, 5.39, 17.163], [4.308, 3.884, 6.678], [1.467, 1.805, 12.784], [5.714, 3.551, 10.476], [9.495, 9.501, 9.094], [7.973, 9.884, 5.554], [5.726, 4.216, 5.954], [7.394, 2.097, 5.822], [3.8, 10.243, 7.783], [0.935, 9.936, 11.874], [7.485, 3.846, 7.871], [7.527, 6.223, 9.485], [7.238, 3.66, 6.258], [0.405, 1.994, 7.038], [0.928, 3.61, 10.335], [7.486, 7.403, 11.871], [1.698, 5.361, 8.024], [4.043, 9.314, 13.712], [2.68, 9.256, 8.405], [3.354, 3.74, 10.82], [2.438, 9.498, 11.478], [9.971, 1.601, 10.964], [7.784, 0.582, 7.884], [1.443, 4.853, 6.494], [3.001, 4.612, 5.983], [5.142, 3.566, 13.216], [8.394, 4.509, 5.479], [8.338, 4.94, 8.729], [3.43, 1.327, 7.678], [1.965, 6.646, 8.963], [0.536, 7.417, 9.02], [7.818, 6.108, 12.839], [4.382, 4.26, 8.281], [9.03, 4.023, 9.851], [0.031, 8.687, 8.15], [7.431, 8.528, 7.726], [2.522, 9.814, 9.91], [2.656, 3.072, 15.034], [9.349, 5.989, 13.183], [0.649, 3.451, 6.401], [0.347, 5.81, 5.69], [7.184, 9.162, 10.078], [4.195, 2.248, 6.59], [9.213, 5.822, 6.006], [9.158, 5.789, 7.632], [5.648, 4.341, 11.938], [9.852, 1.128, 6.158], [4.924, 10.078, 14.838], [1.578, 3.104, 13.768], [8.248, 0.815, 6.33], [3.086, 7.684, 8.345], [8.273, 8.459, 6.311], [10.147, 2.132, 8.433], [4.47, 7.316, 11.685], [4.348, 3.342, 9.634], [3.798, 1.894, 9.15], [0.224, 0.87, 12.218], [2.951, 7.94, 11.599], [4.985, 8.129, 13.042], [9.787, 1.017, 21.108], [5.864, 9.853, 21.808], [5.855, 2.437, 19.432], [4.59, 2.711, 23.006], [6.063, 6.174, 21.496], [4.033, 9.564, 18.612], [10.03, 7.921, 20.607], [1.453, 6.444, 17.871], [0.198, 3.069, 14.61], [8.328, 2.602, 18.654], [6.957, 6.244, 14.244], [3.483, 7.736, 22.752], [5.5, 4.238, 17.423], [1.695, 4.387, 21.313], [5.957, 2.641, 21.466], [8.417, 0.974, 22.644], [1.026, 6.383, 21.296], [10.149, 7.498, 17.326], [7.208, 7.779, 17.872], [10.66, 9.605, 17.452], [3.243, 4.39, 22.615], [4.044, 9.691, 23.201], [9.563, 3.876, 20.869], [2.598, 6.313, 19.527], [0.625, 2.585, 21.572], [4.413, 1.032, 18.721], [6.663, 8.122, 22.297], [7.512, 5.961, 22.993], [4.45, 4.294, 20.97], [6.978, 4.359, 21.089], [8.135, 2.34, 15.606], [9.377, 9.495, 22.606], [1.789, 8.332, 21.843], [9.667, 1.332, 15.193], [0.695, 4.3, 17.261], [7.59, 0.621, 18.994], [10.013, 3.833, 18.897], [8.638, 7.596, 22.167], [9.355, 10.001, 15.953], [9.786, 2.644, 23.125], [6.387, 9.537, 19.807], [2.112, 2.72, 23.178], [2.214, 6.145, 23.057], [1.767, 0.728, 21.637], [7.753, 6.856, 20.491], [8.845, 7.261, 18.853], [0.664, 1.151, 16.731], [1.911, 8.383, 17.136], [10.875, 9.824, 21.044], [4.517, 7.764, 21.094], [6.124, 0.617, 17.669], [6.871, 4.169, 18.766], [6.801, 0.031, 23.383], [3.895, 4.792, 18.865], [0.987, 9.942, 19.211], [3.39, 0.934, 16.924], [5.578, 5.959, 19.335], [5.459, 8.028, 18.773], [1.968, 2.631, 16.96], [10.62, 5.835, 19.376], [8.549, 4.287, 22.491], [8.415, 5.264, 18.21], [7.08, 0.912, 21.079], [4.836, 7.888, 16.832], [8.943, 9.706, 18.666], [7.311, 2.726, 22.974], [9.942, 6.02, 22.503], [4.467, 0.914, 21.13], [4.668, 6.002, 23.015], [3.556, 9.349, 16.519], [3.343, 1.11, 22.776], [2.909, 8.645, 14.649], [3.308, 2.867, 18.514], [7.257, 8.655, 15.212], [1.811, 4.411, 12.778], [4.312, 5.754, 14.834], [5.558, 2.137, 15.244], [0.834, 2.55, 19.431], [9.074, 4.972, 15.452], [3.489, 10.246, 12.492]]}, "run_times": ["melt and quench of 2 cells with the learned potential PET-MAD, 64 runs (152 atoms): 1,861 to 4,522 s each on 4 vCPUs (AMD EPYC, Intel Xeon).", "r²SCAN relaxation, 128 runs (152 atoms): 225 to 1,373 s each on 16 vCPUs (AMD EPYC, Intel Xeon).", "HSE06 single point, 4 runs (152 atoms): 377 to 443 s each on 16 vCPUs (AMD EPYC)."]}